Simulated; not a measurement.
{"formula": "EuF3", "space_group": "Pnma", "property": "relaxed structure and ground state", "method": {"name": "r²SCAN+D3", "program": "dft", "in_general": "The crystal is relaxed with density functional theory in a plane-wave PAW code, using r²SCAN+D3, with spin. That is r²SCAN, a meta-GGA functional, with the D3(BJ) correction for dispersion forces. DFT starts from a learned potential's guess (PET-MAD or PET-OMat) where that lies near the starting structure, and from the starting structure too where the guess goes far. A few collinear magnetic orders are tried wherever a moment survives, and the relaxation keeps the starting symmetry unless such an order lowers it. All this is at 0 K, for perfectly ordered crystals, without zero-point energy, spin–orbit coupling or a Hubbard U. D3 adds an attraction between pairs of atoms, whose strength goes by their elements and their numbers of neighbours. It is used with Becke–Johnson damping and without its three-body term. D4 has one, but its pair terms differ too, since they depend on charges and have other fitted numbers. In the binding between layers, chains or molecules, that difference outweighed the triples in about half of 38 crystals that we compared. For some elements the pairs' strength can change abruptly with the number of neighbours, which put steps of up to 75 meV per atom in the energies of their measured crystals as we scaled the cells. Such steps turned up with Cr, Mn, Fe, Co, Ni, Ge, Mo, Tc, Ru, Pd, In, Sn, W, Re, Tl and Pb, though seldom with some of them.", "caveats": ["r²SCAN puts Eu's filled 4f levels too high, which narrows the gap of a compound of divalent Eu or closes it, and its volume can be 5% too small. It also binds trivalent Eu too weakly, by about 0.6 eV for each Eu atom beyond its usual error, in our test against measurement."]}, "notes": ["r²SCAN puts Eu's filled 4f levels too high, which narrows the gap of a compound of divalent Eu or closes it, and its volume can be 5% too small. It also binds trivalent Eu too weakly, by about 0.6 eV for each Eu atom beyond its usual error, in our test against measurement."], "caution": "Some of these results are doubtful; see the notes after them.", "values": {"volume_Å3_per_atom": 12.62, "density_g_per_cm3": 6.87, "formation_energy_eV_per_atom": -4.029, "band_gap_eV": 0.76, "least_direct_gap_eV": 0.79, "magnetic_order": "ferromagnetic", "net_spin_moment_μB_per_formula_unit": 6.0, "largest_atomic_spin_moment_μB": 5.9}, "structure": {"cell": {"a": 6.632, "b": 7, "c": 4.35}, "sites": [["Eu", "4c", 0.1332, 0.25, 0.0638], ["F", "4c", 0.482, 0.25, 0.9277], ["F", "8d", 0.1655, 0.5659, 0.8981]], "relaxed_in": "r²SCAN+D3", "starting_structure": "a measured one from the Crystallography Open Database", "before_relaxation": {"space_group": "Pnma", "cell": {"a": 6.616, "b": 7.013, "c": 4.392}, "sites": [["Eu", "4c", 0.135, 0.25, 0.063], ["F", "4c", 0.478, 0.25, 0.924], ["F", "8d", 0.171, 0.565, 0.893]]}}, "measured": ["Measured at an unlisted temperature: a = 6.616 Å, b = 7.013 Å and c = 4.392 Å (Journal of Alloys and Compounds 347, 1, 2002; COD 1532444). The relaxed volume is 0.9% smaller. In the measured cell, the relaxed fractional coordinates put every atom within 0.05 Å of its measured place."], "notes_on_the_results": {"notes": ["Relaxed EuF₃: space group Pnma, 16 atoms in the primitive cell, 12.62 Å³ per atom, 6.87 g/cm³", "Neighbours: Eu has 9 F at 2.34 to 2.43 Å. F1 has 3 Eu (1 at 2.36, 1 at 2.39 and 1 at 2.43 Å). F2 has 3 Eu (1 at 2.34, 1 at 2.36 and 1 at 2.37 Å). The shortest Eu–Eu distance is 3.69 Å.", "Formation energy: −4.029 eV per atom, from distorted bcc Eu (space group Cmme, antiferromagnetic in r²SCAN+D3) and F₂ molecules.", "A moment of about 6 μB marks Eu as trivalent, or nearly so. The real trivalent ion has no moment in its ground state, since its orbital moment, which is left out here, cancels its spin. r²SCAN+D3 also puts its one empty majority-spin 4f level at or just above the Fermi level, which closes any real gap or makes it far too narrow.", "Magnetism: undecided, since the lowest states are too close to rank with confidence. One has opposed spins and no net moment, and the results here are for another, which is ferromagnetic, with a net moment of 6.00 μB per formula unit (μ₀M = 1.385 T). The moments within atomic spheres, whose radii are about 0.4 of each atom's shortest bond and so grow with it, are Eu 5.90 μB.", "This is the lowest state found from 13 collinear starts. On the structure to which parallel spins first relaxed, rougher runs with fewer k-points give the states these energies in meV per Eu, by the share of Eu–Eu pairs that are opposed: none at 3.67 Å, half at 3.98 Å, all at 4.39 Å and half at 4.40 Å, −26; all at 3.67 Å, half at 3.98 Å, all at 4.39 Å and half at 4.40 Å, −26; none at 3.67 Å, half at 3.98 Å, none at 4.39 Å and half at 4.40 Å, −25; half at 3.67 Å, half at 3.98 Å, none at 4.39 Å and half at 4.40 Å, −25; parallel, 0; none at 3.67 Å, all at 3.98 Å, none at 4.39 Å and all at 4.40 Å, +1.2. With each relaxed and with the full k-points, the best other state (all at 3.67 Å, all at 3.98 Å, none at 4.39 Å and none at 4.40 Å) lies 0.8 meV per Eu higher. The gap depends on the order: in r²SCAN+D3 and on the same k-points, the other state, with opposed spins and no net moment, has a gap that is 0.08 eV wider. The list leaves out further states, from −25 up.", "Parallel spins gain 36 meV per Eu by a distortion that changes the crystal's symmetry, to which an opposed order led, and the comparison allows for that. Much of that gain may come from another filling of the f orbitals, and not from the atoms' moves.", "That distortion strains the crystal by up to 0.4% and shifts atoms by up to 0.03 Å, which is averaged out in the structure above. Before that averaging, Eu has 9 F at 2.32 to 2.43 Å.", "The list is from before parallel spins gained 36 meV per Eu, so its differences hold much of that gain, and aren't couplings of the spins.", "Band gap (r²SCAN+D3): 0.76 eV, indirect, from the zone-boundary point k = (0, 0.5, 0.5) to Γ. Both edges belong to the majority spin. The least direct gap within one spin is 0.79 eV, at the zone-boundary point k = (0, 0.5, 0.5). Here k is in the reciprocal axes of the conventional cell."], "on_the_method": {"caveats": ["A moment of about 6 μB marks Eu as trivalent, or nearly so. The real trivalent ion has no moment in its ground state, since its orbital moment, which is left out here, cancels its spin. r²SCAN+D3 also puts its one empty majority-spin 4f level at or just above the Fermi level, which closes any real gap or makes it far too narrow."]}}, "run_times": {"this_calculation": ["r²SCAN+D3 single point (16 atoms, 48 k-points, spin-polarised): 42 s on 4 vCPUs (AMD EPYC).", "r²SCAN+D3 relaxation, 2 runs (16 atoms, 90 k-points, spin-polarised, 7 steps): 41 to 61 s each on 16 vCPUs (AMD EPYC).", "r²SCAN+D3 single point, 16 runs (spin-polarised): from 6 s (32 atoms, 30 k-points, light settings) to 26 s (32 atoms, 36 k-points, light settings) on 16 vCPUs, summing to 2.7 min.", "r²SCAN+D3 single point, 8 runs (16 atoms, spin-polarised, light settings): from 10 s to 31 s (both of those: 60 k-points) on 4 vCPUs (AMD EPYC), summing to 2.1 min.", "r²SCAN+D3 relaxation, 4 runs (32 atoms, spin-polarised): from 17 s (48 k-points, 5 steps) to 2.2 min (90 k-points, 2 steps) on 16 vCPUs (AMD EPYC), summing to 3.3 min.", "r²SCAN+D3 single point with band energies, 2 runs (16 atoms, 180 k-points, spin-polarised): 16 s (bands at 198 k-points) and 35 s (bands at 20 k-points) on 16 vCPUs (AMD EPYC).", "s-dftd3, D3 dispersion energies at several volumes (16 atoms): 1 s on 4 vCPUs (AMD EPYC).", "Together these used 2.5 vCPU-hours."]}}